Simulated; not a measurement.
{"material": "Fd-3m YNi₂(100) on Fm-3m HfN(100)", "family": "joints between two conductors", "design": {"substrate": "HfN", "film": "YNi2", "fit": 1}, "method": "One abrupt interface between two stoichiometric slabs in vacuum, at 0 K, with the film strained to the substrate. Indices are on the axes of each space group's standard setting. Each crystal was relaxed beforehand in r²SCAN+rVV10 in VASP. The learned potential PET-MAD ranked its faces and endings, and with D3 chose the arrangement, and but for magnetic metals and some other magnets set the film's thinning and inner displacements and each slab's far face, which DFT holds as they are. r²SCAN+rVV10 in our DFT code (PAW, 480 eV, dipole correction) relaxed up to 6 Å on each side of the interface, and the same atoms of each slab alone, for up to three pairs of endings. The values are those of the pair with the highest work of separation less the cost of its two cuts, which is the potential's less what the bare slabs gain in DFT.", "check_against_measurements": {"summary": "The works were compared with published values for 30 pairs. The 6 pairs of solid elements, whose values rest on estimated surface energies, were 0.27 J/m² off (root mean square), but the 24 of a metal on a carbide, nitride or boride, mostly measured as liquid drops and then raised by 28% (the median by which the solid metals' calculated surface energies exceed their liquids' measured surface tensions), were 1.3 J/m² too high on average, and their differences hardly beat predicting none (1.15 against 1.26 J/m²). The work functions of 41 faces, nearly all of elements, were 0.31 eV off, and 0.11 eV too low on average. Works between other compounds, and the distance, are unchecked. About a fifth of the library was added after this comparison: most of its magnets, ordered alloys and semimetals, every crystal of over 24 atoms, and those with Pr, Nd or a noble gas.", "properties": {"work of separation": {"bar": "missed, with an error in a change of 1.18 J/m², against a bar of 0.45 and 1.44 for predicting no change", "least_change_taken_as_resolved": "1.45 J/m²"}, "contact potential": {"bar": "missed, with an error in a change of 0.41 eV, against a bar of 0.30 and 0.82 for predicting no change", "least_change_taken_as_resolved": "0.45 eV"}}}, "warnings": ["Nothing tests how far the two crystals would react in time, or whether this interface could be grown. Other faces, endings or oxygen contents can give very different values."], "caution": "Some of these results are doubtful; see the notes after them.", "substrate": {"formula": "HfN", "space_group": "Fm-3m", "lattice_lengths_A": [4.514, 4.514, 4.514], "face": "(100)", "cells_in_the_ending": 1, "outer_planes_before_relaxing": "HfN, HfN at 2.3 Å", "on_the_relaxed_bare_face": "each element's outermost atom lies at a depth of 0.0 Å for N and 0.1 Å for Hf", "bare_work_function_eV": 2.2}, "film": {"formula": "YNi2", "space_group": "Fd-3m", "lattice_lengths_A": [7.101, 7.101, 7.101], "face": "(100)", "cells_in_the_ending": 1, "outer_planes_before_relaxing": "Ni₂, Y at 0.9 Å, Ni₂ at 1.8 Å, Y at 2.7 Å", "on_the_relaxed_bare_face": "each element's outermost atom lies at a depth of 0.0 Å for Ni and 0.2 Å for Y", "note": "The lattice lengths are the unstrained crystal's, and the bare levels the strained film's.", "bare_work_function_eV": 3.96}, "fit": "2 cells of YNi₂(100) on 5 of HfN(100), with [010] along [01-3], in 50.9 Å² and 102 atoms; the film is strained by +0.5% and +0.5% in the plane and −0.4% along its normal", "values": {"work_of_separation_J_per_m2": 2.59, "shortest_distance_across_A": 1.89, "contact_potential_eV": 1.77}, "standard_errors": {}, "definitions": {"work_of_separation_J_per_m2": "The energy to part the interface into two relaxed slabs, with the film still strained.", "shortest_distance_across_A": "The shortest distance between an atom of the substrate and one of the film.", "contact_potential_eV": "The film's work function less the substrate's, on the bare faces that join."}, "search": ["the learned potential PET-MAD, with D3's dispersion, relaxed 32 placings of 2 pairs of endings, and has a work of separation of 2.51 J/m² for this one", "HfN ends, before relaxing and in one cell of its face, in HfN, HfN at 2.3 Å", "YNi₂ ends, before relaxing and in one cell of its face, in Ni₂, Y at 0.9 Å, Ni₂ at 1.8 Å, Y at 2.7 Å"], "other_endings": ["in the same DFT with YNi₂ ending in Y, Ni₂ at 0.9 Å, Y at 1.8 Å, Ni₂ at 2.7 Å, which ranks 0.73 J/m² behind: contact potential +0.61 eV and work of separation 1.83 J/m², with a bare work function of 2.81 eV for YNi₂ and Y–N nearest across (its joined cell's furthest atom, of Y, moved 1.22 Å; less sure, for a rearranged joined cell and a rearranged bare slab)"], "bonding": "shortest distance across 1.89 Å (Ni–N, the film's atom first); contacts within 1.17 times their covalent radii and 0.7 Å of both atoms' shortest: Ni–N 5.9 per nm² at 1.89–1.98 Å, Ni–Hf 3.9 per nm² at 2.51–2.60 Å, Y–N 2.0 per nm² at 2.53 Å, Y–Hf 2.0 per nm² at 3.13 Å", "structure": {"cell_A": [[3.192, 6.384, 0.0], [-6.384, 3.192, 0.0], [0.0, 0.0, 38.4]], "symbols": "Hf N Hf N Hf N Hf N Hf N Hf N Hf N Hf N Hf N Hf N Hf N Hf N Hf N Hf N Hf N Hf N Hf N Hf N Hf N Hf N Hf N Hf N Hf N Hf N Hf N Hf N Hf N Hf N Hf N Hf N Y Ni Ni Y Ni Ni Y Ni Ni Y Ni Ni Y Ni Ni Y Ni Ni Y Ni Ni Y Ni Ni Y Ni Ni Y Ni Ni Y Ni Ni Y Ni Ni Y Ni Ni Y Ni Ni", "substrate_atoms": 60, "positions_from_the_learned_potential_A": [[-1.59, 4.79, 6.97], [-3.19, 3.19, 6.77], [-3.19, 3.19, 9.13], [-1.59, 4.79, 9.11], [-1.6, 4.79, 11.38], [-3.19, 3.19, 11.38], [-3.2, 3.2, 13.64], [-1.59, 4.79, 13.61], [-1.62, 4.77, 15.86], [-3.2, 3.19, 16.01], [-3.17, 3.17, 18.4], [-1.61, 4.79, 18.08], [-1.59, 7.98, 6.97], [-3.19, 6.38, 6.77], [-3.19, 6.38, 9.13], [-1.59, 7.98, 9.11], [-1.6, 7.98, 11.38], [-3.19, 6.38, 11.38], [-3.19, 6.38, 13.64], [-1.6, 7.98, 13.63], [-1.6, 8.0, 15.89], [-3.19, 6.39, 15.98], [-3.16, 6.38, 18.26], [-1.58, 7.98, 18.09], [-4.78, 4.79, 6.97], [-6.38, 3.19, 6.77], [-6.38, 3.19, 9.13], [-4.78, 4.79, 9.11], [-4.79, 4.79, 11.38], [0.0, 0.0, 11.38], [-6.38, 3.19, 13.63], [-4.79, 4.79, 13.64], [-4.77, 4.78, 15.91], [-0.0, 0.01, 15.94], [3.16, 6.39, 18.21], [-4.77, 4.79, 18.21], [1.6, 4.79, 6.97], [0.01, 3.19, 6.77], [0.0, 3.19, 9.13], [1.6, 4.79, 9.11], [1.6, 4.79, 11.38], [-0.0, 3.19, 11.38], [-0.0, 3.19, 13.63], [1.6, 4.79, 13.61], [1.61, 4.78, 15.84], [0.0, 3.19, 15.91], [0.01, 3.22, 18.16], [1.6, 4.79, 18.0], [-1.59, 1.6, 6.97], [0.01, 6.38, 6.77], [0.0, 6.38, 9.13], [-1.59, 1.6, 9.11], [-1.6, 1.6, 11.38], [-0.0, 6.38, 11.38], [-0.01, 6.39, 13.63], [-1.6, 1.59, 13.61], [-1.61, 1.61, 15.85], [-0.0, 6.38, 15.95], [-0.0, 6.35, 18.16], [-1.62, 1.59, 17.99], [-1.83, 3.33, 31.63], [0.94, 6.92, 30.6], [0.18, 1.34, 30.6], [-4.22, 2.53, 29.75], [-1.44, 2.16, 28.97], [2.57, 6.1, 28.97], [-0.23, 6.52, 28.03], [-0.63, 3.73, 27.17], [-3.02, 2.93, 27.17], [-1.03, 0.94, 26.3], [0.17, 5.32, 25.41], [-0.63, 7.72, 25.41], [-1.84, 3.35, 24.55], [0.98, 6.89, 23.69], [0.19, 1.3, 23.66], [-4.2, 2.63, 22.66], [-1.4, 2.12, 22.07], [2.63, 6.17, 21.72], [-0.29, 6.44, 21.24], [-0.7, 3.76, 20.49], [-1.5, 1.48, 19.88], [-3.42, 8.11, 31.63], [-3.84, 5.32, 30.6], [-1.42, 6.13, 30.6], [0.57, 4.13, 29.75], [-3.03, 6.95, 28.97], [-2.22, 4.5, 28.97], [-5.02, 4.93, 28.03], [-2.23, 8.52, 27.17], [1.76, 4.53, 27.17], [-2.62, 5.72, 26.3], [-4.62, 3.73, 25.41], [0.97, 2.93, 25.41], [-3.37, 8.14, 24.49], [-3.86, 5.34, 23.67], [-1.47, 6.13, 23.69], [0.67, 4.05, 22.8], [-3.07, 6.9, 21.82], [-2.32, 4.53, 22.0], [-5.04, 4.96, 20.73], [-2.05, 8.19, 20.03], [1.7, 4.72, 19.96]], "relaxed_positions_A": [[-1.59, 4.79, 6.97], [-3.19, 3.19, 6.77], [-3.19, 3.19, 9.13], [-1.59, 4.79, 9.11], [-1.6, 4.79, 11.38], [-3.19, 3.19, 11.38], [-3.18, 3.2, 13.66], [-1.59, 4.79, 13.6], [-1.61, 4.78, 15.87], [-3.2, 3.19, 16.01], [-3.17, 3.17, 18.37], [-1.62, 4.79, 18.07], [-1.59, 7.98, 6.97], [-3.19, 6.38, 6.77], [-3.19, 6.38, 9.13], [-1.59, 7.98, 9.11], [-1.6, 7.98, 11.38], [-3.19, 6.38, 11.38], [-3.2, 6.38, 13.66], [-1.6, 7.98, 13.63], [-1.6, 7.99, 15.91], [-3.18, 6.39, 15.99], [-3.16, 6.38, 18.26], [-1.59, 7.99, 18.09], [-4.78, 4.79, 6.97], [-6.38, 3.19, 6.77], [-6.38, 3.19, 9.13], [-4.78, 4.79, 9.11], [-4.79, 4.79, 11.38], [0.0, 0.0, 11.38], [-6.38, 3.19, 13.65], [-4.79, 4.79, 13.63], [-4.77, 4.79, 15.93], [0.0, 0.01, 15.97], [3.16, 6.39, 18.24], [-4.77, 4.8, 18.21], [1.6, 4.79, 6.97], [0.01, 3.19, 6.77], [0.0, 3.19, 9.13], [1.6, 4.79, 9.11], [1.6, 4.79, 11.38], [0.0, 3.19, 11.38], [-0.0, 3.2, 13.65], [1.6, 4.79, 13.62], [1.6, 4.78, 15.88], [0.0, 3.19, 15.94], [-0.0, 3.23, 18.2], [1.6, 4.79, 18.03], [-1.59, 1.6, 6.97], [0.01, 6.38, 6.77], [0.0, 6.38, 9.13], [-1.59, 1.6, 9.11], [-1.6, 1.6, 11.38], [0.0, 6.38, 11.38], [-0.01, 6.39, 13.65], [-1.6, 1.59, 13.61], [-1.6, 1.61, 15.88], [-0.0, 6.39, 15.96], [-0.01, 6.36, 18.17], [-1.62, 1.59, 18.02], [-1.81, 3.29, 31.69], [0.96, 6.88, 30.65], [0.19, 1.31, 30.65], [-4.21, 2.5, 29.81], [-1.43, 2.13, 29.03], [2.58, 6.06, 29.03], [-0.22, 6.49, 28.08], [-0.62, 3.69, 27.23], [-3.01, 2.9, 27.23], [-1.02, 0.9, 26.35], [0.18, 5.29, 25.47], [-0.62, 7.68, 25.47], [-1.83, 3.32, 24.61], [1.0, 6.86, 23.73], [0.2, 1.25, 23.7], [-4.17, 2.6, 22.68], [-1.41, 2.09, 22.12], [2.67, 6.16, 21.74], [-0.28, 6.37, 21.29], [-0.64, 3.71, 20.57], [-1.51, 1.48, 19.9], [-3.41, 8.08, 31.69], [-3.83, 5.29, 30.65], [-1.4, 6.1, 30.65], [0.58, 4.1, 29.81], [-3.02, 6.92, 29.03], [-2.21, 4.47, 29.03], [-5.0, 4.89, 28.08], [-2.22, 8.48, 27.23], [1.78, 4.49, 27.23], [-2.61, 5.69, 26.35], [-4.6, 3.7, 25.47], [0.98, 2.9, 25.47], [-3.34, 8.12, 24.53], [-3.84, 5.31, 23.71], [-1.46, 6.11, 23.75], [0.7, 3.99, 22.86], [-3.03, 6.87, 21.86], [-2.29, 4.49, 22.05], [-5.0, 4.94, 20.73], [-2.01, 8.13, 20.03], [1.71, 4.69, 20.0]], "largest_force_eV_per_A": 0.055}, "notes_on_the_results": {"warnings": ["The joined cell has rearranged, moving an atom of Ni in YNi₂ by 2.1 Å, and another search could end elsewhere."]}, "run_times": ["structure search with the learned potential PET-MAD and D3 (102 atoms): 193 s on 16 vCPUs (AMD EPYC).", "r²SCAN+rVV10 relaxation of a slab in our DFT code, 5 runs (42 to 102 atoms): 55 to 841 s each on 16 vCPUs (AMD EPYC, Intel Xeon).", "r²SCAN+rVV10 single point of a slab in our DFT code, 5 runs (42 to 102 atoms): 58 to 360 s each on 16 vCPUs (AMD EPYC)."]}